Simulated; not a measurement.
{"material": "amorphous SiO₂/largely crystalline HfO₂ with an oxide layer of Po, at 10.9×10¹⁴ cations/cm²", "family": "thinner and thicker dipole layers between amorphous silica and largely crystalline hafnia", "design": {"dopant": "Po", "codopant": null, "share": 50, "cations": 12}, "added_cations_1e14_per_cm2": {"Po": 10.88}, "method": "Learned potentials made this structure. NEP89 quenched the two films, and PET-MAD relaxed them, and then, with every mass set to 25 u, melted the middle of the stack at 5000 K, held it at 3200 K for 4.5 ps, cooled it to 1400 K in 9 ps and then to 100 K, and relaxed it. r²SCAN at 500 eV (PAW, Γ point, dipole correction) then relaxed it for up to 12 steps, towards 0.12 eV/Å. Atoms tagged 0 stayed where the potentials put them, and those tagged 2 moved as one body. The undoped stacks' and crystalline oxides' values were calculated beforehand in the DFT code, with the same PAW files. A threshold shift is the vacuum step of a blank, which is the same stack with a layer of HfO₂, less this stack's. The blank's layer has as many cations as this one. What HSE06 adds to the blank is taken from a blank with eight. No cell was tested for whether bonds still join the silica to the hafnia.", "check_against_measurements": "At this dose the method failed its check. With La, Al and Y, mean shifts from the blank were 0.37 V off, where predicting no shift gives 0.29, though the three came out in the measured order. From the stack with no layer, which wasn't the check's zero, they were 0.20 V off. The measured values were interpolated or scaled from other doses, and the other elements and quantities are unchecked at this one. No measured shift was compared for Po.", "limits": "There is no silicon channel, gate metal or fixed charge, and the layer was put at the interface by hand. The potentials have no explicit long-range electrostatics. PET-MAD's energies favour large dipoles more than r²SCAN's do, so it probably exaggerates differences between layers. The slab's free faces can set its gap. The melt's height is fixed by an assumed volume for each oxide, which the added thickness mostly repeats.", "note": "This is one small glass. Its step scatters from glass to glass by 0.6 to 1.2 V, depending on the layer, so only the mean of many is a prediction. A state's shares are as the DFT code divides it among the atoms, and another division would give other shares.", "zero_of_the_shifts": "The blank only adds HfO₂ to HfO₂, which should shift nothing, yet its vacuum step lies 0.41 ± 0.05 V from that of the stack with no layer, for an unknown cause. So the zero of these shifts is unsure by about that much, and those from the blank were mostly more negative than the measured ones.", "threshold_shift_of_all_cells_V": {"mean": -0.994, "standard_error": 0.062, "cells": 125, "mean_from_the_stack_with_no_layer": -0.578}, "r2SCAN": {"vacuum_step_hafnia_less_silica_eV": -0.861, "slab_gap_eV": 2.982, "highest_filled_state_shares": {"O": 0.95, "Si": 0.0, "Hf": 0.05, "Po": 0.0}, "lowest_empty_state_shares": {"O": 0.47, "Si": 0.01, "Hf": 0.02, "Po": 0.51}, "threshold_shift_V": -1.03, "largest_force_left_eV_per_angstrom": 0.294, "dopants": {"Po": {"effective_coordination_number": 3.98, "oxygen_bond_angstrom": 2.098, "share_of_its_oxygens_on_Si": 0.28, "share_of_its_oxygens_on_Hf": 0.39}}, "Si_O_Si_bridges": 43, "oxygens_on_one_Si": 10, "O_O_bonds": 0}, "structure_from_the_learned_potentials": {"cell_angstrom": [10.5, 10.5, 31.0], "elements": "O Si O O O O O O Si Si O O O Si O O O Si O O Si O O O Si Si O Si Si Si Si O O O O O O Si Si O Si O Si O O O O O Si Si O O O Si O O O Si O O Si O Si O O Si Si O O O O O Hf O O O Hf O O O O O O O O O Hf O Hf O O O O O O O Hf O O O O O Hf O Hf O O O Hf O Hf Hf Hf O O O Hf O Hf Hf O O O Hf Hf O Hf O Hf O O Hf O O O Hf O Hf Hf Hf O Hf O O Po O O O O O Po Po O O O Po O Po Po Po Po O O Po O O O O O O O O Po O O O O O Po Po", "tags": "110000110001111101010001101100011000100010010101110001001001010101101000212111222211222212122122111221111212222212121111211221222122111112122111111111111111111111111111111111111111", "positions_angstrom": [[10.452, 3.973, 12.018], [0.79, 1.128, 9.156], [7.84, 9.416, 5.616], [8.157, 5.403, 7.405], [1.144, 0.239, 5.862], [3.814, 4.537, 5.603], [10.126, 6.601, 11.869], [7.01, 0.943, 9.632], [5.002, 1.686, 6.138], [2.759, 5.348, 6.565], [5.724, 2.92, 5.392], [8.061, 5.07, 12.206], [4.602, 0.221, 9.801], [4.483, 9.954, 11.247], [7.328, 6.292, 15.295], [2.7, 9.552, 18.355], [7.448, 3.324, 8.913], [9.472, 5.177, 11.416], [1.737, 1.59, 7.984], [8.979, 8.796, 15.815], [8.158, 5.497, 5.777], [0.932, 2.723, 5.664], [3.029, 6.828, 5.984], [4.423, 8.386, 10.833], [1.533, 10.483, 11.757], [9.995, 9.21, 8.668], [1.497, 0.059, 10.148], [10.427, 2.458, 11.416], [6.322, 9.556, 6.182], [4.019, 7.942, 6.6], [8.679, 4.283, 8.455], [5.065, 5.723, 10.034], [3.228, 4.411, 13.728], [1.177, 5.092, 6.464], [6.14, 9.698, 7.799], [0.122, 8.522, 5.619], [7.304, 8.356, 13.394], [4.744, 5.787, 8.462], [5.435, 4.437, 5.846], [9.903, 0.354, 8.717], [4.646, 4.266, 14.536], [5.652, 0.36, 5.521], [0.051, 3.935, 6.242], [5.806, 4.461, 13.413], [9.838, 3.474, 7.637], [6.629, 2.966, 11.472], [8.956, 8.503, 7.655], [3.134, 10.474, 12.073], [6.749, 9.883, 13.478], [7.497, 2.34, 10.253], [4.578, 7.365, 8.036], [5.369, 8.294, 5.768], [9.338, 4.465, 5.288], [0.507, 7.832, 11.208], [8.583, 6.984, 5.377], [2.973, 9.179, 6.509], [0.67, 2.5, 9.996], [1.333, 9.26, 6.466], [5.412, 1.902, 7.683], [5.727, 10.227, 12.243], [9.041, 8.372, 6.033], [1.918, 7.195, 10.758], [1.845, 1.586, 6.365], [0.796, 9.1, 12.225], [5.596, 4.886, 7.409], [7.14, 3.816, 12.78], [5.753, 0.564, 8.686], [3.397, 1.702, 5.955], [7.665, 4.26, 17.083], [3.217, 5.222, 8.148], [0.969, 8.95, 8.023], [6.674, 5.241, 5.148], [6.462, 7.805, 25.426], [4.317, 7.61, 13.432], [10.418, 6.067, 25.799], [10.057, 3.19, 15.932], [8.02, 9.538, 20.531], [9.265, 2.623, 22.05], [2.36, 9.563, 25.846], [5.164, 9.554, 25.796], [2.678, 4.308, 24.022], [10.459, 4.318, 23.836], [6.876, 7.802, 20.198], [6.575, 2.562, 21.807], [2.36, 6.057, 25.84], [7.934, 0.808, 24.035], [6.46, 0.806, 25.422], [7.606, 9.559, 25.852], [0.244, 4.376, 21.684], [10.465, 0.81, 23.839], [9.304, 6.126, 22.179], [10.41, 2.57, 25.79], [2.684, 0.808, 24.031], [1.804, 6.719, 14.422], [5.215, 7.8, 23.838], [7.937, 7.813, 24.042], [2.838, 9.466, 20.354], [0.102, 0.046, 17.393], [2.029, 1.507, 15.835], [5.208, 4.304, 23.83], [2.354, 2.562, 25.841], [4.084, 2.576, 22.189], [5.383, 0.756, 21.702], [9.317, 9.546, 22.207], [2.766, 2.53, 20.549], [10.467, 7.824, 23.846], [2.729, 9.482, 15.005], [7.931, 4.314, 24.029], [3.798, 6.057, 24.313], [7.601, 2.559, 25.841], [9.049, 6.063, 24.326], [1.21, 4.311, 25.419], [2.789, 6.121, 20.442], [5.213, 0.801, 23.835], [4.073, 9.55, 22.195], [5.163, 6.05, 25.791], [5.481, 7.814, 21.73], [4.74, 5.432, 15.687], [0.257, 7.832, 21.724], [8.079, 6.146, 20.528], [5.159, 2.558, 25.788], [6.858, 4.532, 20.088], [6.605, 6.07, 22.014], [1.216, 7.813, 25.429], [1.211, 0.812, 25.424], [4.064, 5.975, 22.107], [3.8, 9.558, 24.318], [7.606, 6.056, 25.85], [9.044, 2.563, 24.316], [5.759, 8.156, 16.733], [10.416, 9.571, 25.81], [3.795, 2.558, 24.312], [1.365, 9.593, 21.848], [1.287, 2.512, 21.968], [6.581, 9.571, 21.986], [1.952, 0.715, 17.762], [1.503, 0.868, 19.942], [6.456, 4.307, 25.418], [0.224, 0.773, 21.673], [9.053, 9.563, 24.33], [2.685, 7.81, 24.034], [5.465, 4.361, 21.652], [9.43, 7.925, 20.187], [4.296, 0.571, 16.771], [8.992, 1.562, 14.944], [10.134, 5.906, 15.804], [4.2, 4.105, 20.062], [4.693, 2.867, 15.332], [3.165, 5.939, 18.407], [9.322, 0.702, 20.249], [3.491, 7.655, 15.287], [9.848, 8.669, 17.757], [9.479, 4.583, 20.099], [0.707, 1.316, 12.33], [7.65, 1.239, 16.354], [6.244, 10.172, 16.958], [1.331, 6.096, 22.015], [6.593, 6.169, 17.191], [3.678, 0.948, 14.856], [8.011, 2.51, 20.304], [3.762, 4.18, 17.702], [8.141, 9.48, 18.358], [8.918, 2.071, 11.007], [9.622, 4.613, 17.382], [8.046, 3.076, 13.878], [2.624, 2.59, 18.427], [4.118, 7.828, 20.274], [4.001, 0.778, 20.277], [1.593, 7.742, 20.143], [7.997, 0.377, 13.461], [6.755, 0.713, 20.071], [5.845, 10.131, 14.846], [1.304, 4.744, 14.688], [8.445, 6.554, 18.123], [9.296, 4.992, 9.812], [2.021, 4.52, 16.529], [1.705, 4.335, 20.282], [10.001, 8.428, 10.076], [3.8, 6.634, 11.597], [8.795, 7.324, 14.435]]}, "structure_after_r2SCAN": {"cell_angstrom": [10.5, 10.5, 31.0], "elements": "O Si O O O O O O Si Si O O O Si O O O Si O O Si O O O Si Si O Si Si Si Si O O O O O O Si Si O Si O Si O O O O O Si Si O O O Si O O O Si O O Si O Si O O Si Si O O O O O Hf O O O Hf O O O O O O O O O Hf O Hf O O O O O O O Hf O O O O O Hf O Hf O O O Hf O Hf Hf Hf O O O Hf O Hf Hf O O O Hf Hf O Hf O Hf O O Hf O O O Hf O Hf Hf Hf O Hf O O Po O O O O O Po Po O O O Po O Po Po Po Po O O Po O O O O O O O O Po O O O O O Po Po", "tags": "110000110001111101010001101100011000100010010101110001001001010101101000212111222211222212122122111221111212222212121111211221222122111112122111111111111111111111111111111111111111", "positions_angstrom": [[10.281, 3.956, 12.024], [0.763, 1.154, 9.147], [7.84, 9.416, 5.616], [8.157, 5.403, 7.405], [1.144, 0.239, 5.862], [3.814, 4.537, 5.603], [10.093, 6.578, 11.87], [6.897, 0.959, 9.672], [5.002, 1.686, 6.138], [2.759, 5.348, 6.565], [5.724, 2.92, 5.392], [7.925, 5.191, 12.139], [4.44, 0.302, 9.667], [4.345, 10.092, 11.141], [6.942, 6.554, 15.011], [1.978, 10.042, 17.939], [7.448, 3.324, 8.913], [9.364, 5.194, 11.398], [1.737, 1.59, 7.984], [8.556, 9.03, 15.575], [8.158, 5.497, 5.777], [0.932, 2.723, 5.664], [3.029, 6.828, 5.984], [4.398, 8.518, 10.783], [1.411, 10.489, 11.748], [9.995, 9.21, 8.668], [1.421, 0.068, 10.142], [10.303, 2.444, 11.404], [6.322, 9.556, 6.182], [4.019, 7.942, 6.6], [8.679, 4.283, 8.455], [5.048, 5.747, 10.029], [2.935, 4.996, 13.395], [1.177, 5.092, 6.464], [6.14, 9.698, 7.799], [0.122, 8.522, 5.619], [6.851, 8.623, 13.235], [4.744, 5.787, 8.462], [5.435, 4.437, 5.846], [9.903, 0.354, 8.717], [4.292, 4.669, 14.271], [5.652, 0.36, 5.521], [0.051, 3.935, 6.242], [5.524, 4.726, 13.185], [9.838, 3.474, 7.637], [6.517, 3.067, 11.436], [8.956, 8.503, 7.655], [3.009, 10.541, 12.014], [6.43, 10.183, 13.398], [7.392, 2.365, 10.263], [4.578, 7.365, 8.036], [5.369, 8.294, 5.768], [9.338, 4.465, 5.288], [0.476, 7.812, 11.2], [8.583, 6.984, 5.377], [2.973, 9.179, 6.509], [0.573, 2.513, 9.997], [1.333, 9.26, 6.466], [5.412, 1.902, 7.683], [5.542, 10.585, 12.092], [9.041, 8.372, 6.033], [1.896, 7.178, 10.787], [1.845, 1.586, 6.365], [0.694, 9.098, 12.198], [5.596, 4.886, 7.409], [6.91, 4.004, 12.725], [5.698, 0.567, 8.662], [3.397, 1.702, 5.955], [7.319, 4.633, 16.979], [3.217, 5.222, 8.148], [0.969, 8.95, 8.023], [6.674, 5.241, 5.148], [5.793, 8.303, 25.023], [3.976, 7.918, 13.36], [9.749, 6.565, 25.396], [9.629, 3.263, 16.26], [7.365, 10.047, 20.165], [8.607, 3.121, 21.643], [1.691, 10.061, 25.444], [4.496, 10.052, 25.393], [2.01, 4.806, 23.62], [9.79, 4.817, 23.433], [6.224, 8.292, 19.795], [5.929, 3.047, 21.4], [1.692, 6.555, 25.438], [7.266, 1.307, 23.632], [5.792, 1.304, 25.02], [6.938, 10.057, 25.449], [-0.39, 4.861, 21.306], [9.796, 1.308, 23.436], [8.667, 6.609, 21.762], [9.742, 3.068, 25.387], [2.015, 1.306, 23.628], [1.37, 7.178, 14.309], [4.546, 8.298, 23.435], [7.268, 8.311, 23.639], [2.172, 9.977, 19.97], [-0.564, 0.469, 16.957], [1.494, 1.904, 15.404], [4.539, 4.803, 23.427], [1.686, 3.06, 25.438], [3.426, 3.055, 21.788], [4.725, 1.249, 21.304], [8.663, 10.051, 21.807], [2.107, 3.001, 20.172], [9.798, 8.322, 23.444], [2.293, 9.858, 14.71], [7.262, 4.812, 23.626], [3.13, 6.555, 23.91], [6.933, 3.057, 25.438], [8.38, 6.561, 23.923], [0.542, 4.809, 25.016], [2.142, 6.639, 20.028], [4.545, 1.299, 23.432], [3.414, 10.048, 21.774], [4.495, 6.548, 25.388], [4.821, 8.31, 21.334], [4.408, 5.793, 15.45], [-0.38, 8.324, 21.358], [7.426, 6.641, 20.143], [4.491, 3.056, 25.385], [6.199, 5.052, 19.676], [5.968, 6.57, 21.634], [0.548, 8.311, 25.026], [0.542, 1.31, 25.021], [3.421, 6.458, 21.661], [3.131, 10.056, 23.915], [6.938, 6.554, 25.447], [8.376, 3.061, 23.913], [5.32, 8.486, 16.455], [9.748, 10.069, 25.407], [3.126, 3.057, 23.909], [0.708, 10.09, 21.444], [0.629, 3.01, 21.579], [5.926, 10.062, 21.607], [1.268, 1.222, 17.366], [0.823, 1.368, 19.55], [5.788, 4.805, 25.015], [-0.455, 1.276, 21.292], [8.384, 10.061, 23.927], [2.016, 8.308, 23.631], [4.834, 4.848, 21.279], [8.8, 8.441, 19.819], [3.774, 1.036, 16.522], [8.61, 1.785, 15.059], [9.658, 6.068, 15.397], [3.598, 4.483, 19.67], [4.148, 3.268, 15.034], [2.736, 6.37, 18.047], [8.652, 1.209, 19.852], [3.087, 8.075, 15.144], [9.316, 9.054, 17.537], [8.828, 5.02, 19.7], [0.583, 1.313, 12.317], [7.061, 1.602, 16.282], [5.7, 10.549, 16.812], [0.699, 6.592, 21.61], [6.168, 6.517, 16.886], [3.233, 1.314, 14.617], [7.357, 3.002, 19.891], [3.309, 4.555, 17.454], [7.587, 9.898, 18.006], [8.797, 2.055, 11.023], [9.27, 5.012, 17.226], [7.708, 3.32, 13.932], [2.037, 3.058, 18.046], [3.454, 8.346, 19.867], [3.342, 1.264, 19.866], [0.917, 8.227, 19.709], [7.754, 0.564, 13.504], [6.084, 1.176, 19.64], [5.43, 10.484, 14.688], [0.958, 5.206, 14.401], [7.97, 7.058, 17.797], [9.274, 5.015, 9.799], [1.632, 4.936, 16.206], [1.063, 4.832, 19.862], [9.978, 8.387, 10.054], [3.81, 6.776, 11.564], [8.38, 7.618, 14.168]]}, "run_times": ["melt and quench of 2 cells with the learned potential PET-MAD, 64 runs (180 atoms): 2,282 to 5,614 s each on 4 vCPUs (AMD EPYC, Intel Xeon).", "r²SCAN relaxation, 125 runs (180 atoms): 620 to 2,383 s each on 16 vCPUs (AMD EPYC, Intel Xeon).", "HSE06 single point, 4 runs (180 atoms): 995 to 1,113 s each on 16 vCPUs (AMD EPYC)."]}